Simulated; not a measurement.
{"formula": "Y2TaMnSi2", "space_group": "P-4m2", "property": "optical response and colour of a metal", "method": {"name": "r²SCAN", "program": "dft", "known_error": "In our tests on 21 metals, its reflectance near 633 nm missed the measured one by 4 percentage points in the median, but by 19 to 28 in copper, TiN and AuAl₂, and in an earlier test by 38 in VN."}, "notes": ["The spectrum is that of independent particles, without local fields or spin–orbit coupling. The free electrons' damping isn't calculated, but taken as 0.1 eV. The transitions between bands are smeared by 0.1 eV, and their lifetimes, which would smooth peaks and dips, are left out.", "A reflectance is a flat surface's at normal incidence, and the colour is that of its mirror reflection in daylight. They and ε are means over polarisations. The film is free-standing and has that mean ε, and the sunlight is AM1.5G. The sphere is far smaller than the wavelength, and a value for a range is a mean over photon energy.", "These are the figures of the magnetic order that is given, and can change much with that order. The plasma energy and colour can be far off if the moments are false.", "The lowest plasmon is taken as the first energy at which ε₁ rises through zero with an ε₂ under 2, or under 5 if that zero is sharp. The strongest peak of energy loss can lie far higher. Over 8 eV ε₁ often grazes zero, so the plasmon can be many eV wide, and another zero could have counted. Its energy hasn't been tested against measurement.", "The remaining notes are on the crystal's structure and ground state.", "r²SCAN can give a metal moments that are too large, or that the real one lacks, and can choose the wrong order."], "values": {"unscreened_plasma_energy_of_free_electrons_eV": 2.25, "least_unscreened_plasma_energy_over_polarisations_eV": 2.11, "polarisation_of_plasmon_and_onset": "none, as they are those of the mean ε", "lowest_plasmon_eV": 16.19, "interband_onset_eV": null, "reflectance_percent": {"450 nm": 46, "550 nm": 44, "633 nm": 44, "650 nm": 44}, "permittivity_at_633_nm": {"ε1": 5.7, "ε2": 15}, "interband_ε2": {"0.5 eV": 35, "0.75 eV": 30, "1 eV": 34, "1.25 eV": 23, "1.5 eV": 17, "2 eV": 15, "3 eV": 14, "5 eV": 9.2}, "colour_CIELAB": {"L*": 72, "a*": 1, "b*": -2, "C*": 2}, "sunlight_absorbed_by_an_opaque_piece_percent": 51, "daylight_through_a_10_nm_film_percent": 30, "width_of_hyperbolic_range_eV": 0.0, "absorption_of_a_small_sphere_in_water_um2_per_um3": {"400 to 700 nm": 14, "700 to 1350 nm": 6.0}, "mean_interband_ε2_from_800_to_2500_nm": 28}, "structure": {"cell": {"a": 3.971, "c": 7.556}, "sites": [["Y", "2g", 0, 0.5, 0.3463], ["Ta", "1a", 0, 0, 0], ["Mn", "1b", 0.5, 0.5, 0], ["Si", "2g", 0, 0.5, 0.7718]], "relaxed_in": "r²SCAN", "starting_structure": "a calculated one from the Open Quantum Materials Database"}, "ground_state": {"method": "r²SCAN", "program": "dft", "energy_above_hull_meV_per_atom": 62, "magnetic_order": "ferromagnetic"}, "notes_on_the_results": {"notes": ["The free electrons' plasma energy is 2.25 eV (2.3 across c and 2.1 along c). The mean ε₁ first rises through zero at 0.32 eV, but with an ε₂ of 54 that is too damped to count as a plasmon. The lowest zero that is sharp, or has little loss, is the plasmon at 16.19 eV.", "Up to 8 eV, the mean ε₂ of the transitions between bands has a local peak of 34 at 1.0 eV. It is already over 1 at 0.3 eV, the lowest energy that is looked at, so no onset is given. A clear window, in which it stays under 1 just above the plasmon, is looked for only where the plasmon lies under 5 eV.", "At 633 nm, depending on the polarisation, it reflects 45% across c and 42% along c, a contrast of 3 points.", "The absorption of a small sphere of it in water has no strong, clear peak between 0.5 and 5 eV, but rises to 47 μm² per μm³ by 5 eV. The sphere's plasmon needs ε₁ near −3.5 and a small ε₂.", "From 5.36 eV to 6.28 eV, ε₁ is negative for one polarisation and positive for another, and that is the widest of several such stretches. But to count as hyperbolic it has to be larger in size than ε₂ in both, and no such range is 0.05 eV wide. Within that stretch it comes nearest at 5.84 eV, where ε is −1.0 + 6.9i across c and 1.1 + 7.4i along c."]}, "run_times": {"this_property": ["r²SCAN single point with independent-particle optics (6 atoms, 810 k-points, 405-point k-mesh for the optics, 86 bands, k·p interpolation between the k-points, spin-polarised): 79 s on 4 vCPUs (AMD EPYC)."]}}